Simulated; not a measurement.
{"formula": "Gd2MgO2Se2", "space_group": "P4_2/nmc", "property": "magnetic ordering temperature, exchange couplings and magnons", "method": {"name": "r²SCAN fit to collinear orders' energies, with a classical Monte Carlo", "program": "The DFT code and UppASD 6.0.2", "known_error": "Our tests had too few crystals with such spins to give its error."}, "notes": ["The couplings are from the energies of collinear orders, with the relaxed crystal held. 11 runs were made, in cells of up to 28 atoms. The k-meshes have 16 to 32 points.", "The magnons are from linear spin-wave theory without anisotropy.", "The Curie–Weiss temperature is much rougher than an ordering temperature, and can have the wrong sign where couplings compete.", "A coupling's neighbours are the number of such pairs that an atom of its first site has, on average.", "With the same couplings, quantum spins S would have mean-field and Curie–Weiss temperatures (S + 1)/S times as large as these classical ones.", "The model leaves out the spins' dipolar energy, which matters where they order at a few kelvin.", "The remaining notes are on the crystal's structure and ground state.", "The gap in r²SCAN is typically 20 to 30% too narrow, by our tests.", "r²SCAN can choose the wrong magnetic order, or give one to a crystal that really has none."], "caution": "Some of these results are doubtful; see the notes after them.", "structure": {"origin_choice": 2, "cell": {"a": 3.898, "c": 18.356}, "sites": [["Gd", "4d", 0.25, 0.25, 0.0629], ["Mg", "2a", 0.75, 0.25, 0.75], ["O", "4c", 0.75, 0.25, 0.5007], ["Se", "4d", 0.25, 0.25, 0.3421]], "relaxed_in": "r²SCAN", "starting_structure": "a calculated one, made by putting other elements into a structure from the Materials Project or the Crystallography Open Database and relaxing it with the learned potential PET-OMat"}, "values": {"neel_temperature_K": 2.1, "mean_field_temperature_K": 11, "curie_weiss_temperature_K": -26, "model_keeps_the_order": true, "magnon_bandwidth_meV": 0.84, "fastest_magnon_speed_km_per_s": 0.15, "slowest_magnon_speed_km_per_s": 0.06, "mean_spins_with_what_they_induce_μB": {"Gd": 7.0}, "chief_couplings": [{"pair": "Gd–Gd", "distance_Å": 3.6, "neighbours": 4, "spins": "opposed", "J_meV": -1.2}, {"pair": "Gd–Gd", "distance_Å": 3.9, "neighbours": 2, "spins": "parallel", "J_meV": -0.55}, {"pair": "Gd–Gd", "distance_Å": 3.9, "neighbours": 2, "spins": "parallel", "J_meV": -0.45}, {"pair": "Gd–Gd", "distance_Å": 5.51, "neighbours": 4, "spins": "parallel", "J_meV": -0.01}, {"pair": "Gd–Gd", "distance_Å": 7.4, "neighbours": 4, "spins": "opposed", "J_meV": 0.0}]}, "ground_state": {"method": "r²SCAN", "program": "dft", "energy_above_hull_meV_per_atom": 29, "magnetic_order": "antiferromagnetic"}, "notes_on_the_results": {"notes": ["They are fitted to E = −Σ J e·e over pairs of unit vectors, so a positive J favours parallel spins. There are 5 couplings, out to 7.4 Å, which take in those of longer bonds. The fit has no separate term for 2 bonds within that reach, the shortest at 6.58 Å, so their couplings are either missing or taken in by others. The fit misses the energies by 0.00 meV per spin, where those energies span 4.8 meV per spin.", "All of one atom's couplings add up to: Gd +2.77 meV. In such a sum each counts as positive where it favours this order. In the model, parallel spins lie 4.8 meV per spin above this order, with the structure held.", "In the model this order is stable against every small turn, so no spiral, canting or other order lies lower.", "In one direction its order has next to no stiffness, since its layers or chains are hardly coupled or since couplings cancel, and a lone layer or chain of such spins never quite orders. So the Monte Carlo's figure is only an estimate: the temperature at which the order spreads across the finite sample that was simulated, or across one of its layers. Whether and where the real crystal orders would depend on its anisotropy and on quantum fluctuations, which are left out. Couplings that oppose this order cancel 42% of those that favour it. The Monte Carlo's figure is sensitive to errors in that share."]}, "run_times": {"this_property": ["r²SCAN single point, 8 runs (spin-polarised): from 31 s (14 atoms, 32 k-points) to 2.1 min (28 atoms, 16 k-points) on 4 vCPUs (Intel Xeon), summing to 8.8 min.", "r²SCAN single point, 3 runs (28 atoms, 16 k-points, spin-polarised): 19 to 30 s each on 16 vCPUs (Intel Xeon), summing to 77 s.", "UppASD, classical Heisenberg Monte Carlo temperature scan with the model's ground state and spin waves (4 spins and 32 couplings per cell, supercells of some thousands of spins): 26 s on 16 vCPUs (Intel Xeon).", "Together these used 62 vCPU-minutes."]}}